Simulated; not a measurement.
{"formula": "Bi2S3", "space_group": "Pnma", "property": "how the gap and the moments change with volume and pressure", "method": {"name": "a calculation under pressure, starting from the crystal as relaxed in PBEsol", "program": "our DFT code", "run_in": "PBEsol", "as_run": ["Our DFT code calculated the response to pressure, in PBEsol."], "in_general": "The crystal is held at 2% less and more volume, or 1% if its gap is narrow, with its shape and atoms relaxed, in the ground state's own method and magnetic order. The gap is that method's own, and not a hybrid's. No slope counts where the two sides differ widely, as when another band edge or spin state takes over. Our DFT code or VASP gives each cell's forces, stress, moments and levels. Our DFT code relaxes the atoms, and our own scripts do so for VASP, whose stress they correct for its cutoff. They also choose the cells and take differences."}, "notes": ["These calculations were built for searches that have targets. A number that is said to meet or count for no target, or not to be judged, is one that we don't rely on."], "values": {"gap's_slope_with_the_logarithm_of_the_volume_in_eV": null, "gap's_slope_with_pressure_in_meV_per_GPa": null, "least_direct_gap's_slope_with_the_logarithm_of_the_volume_in_eV": 1.94, "growth_of_the_moments_for_1%_more_volume_in_%": null, "bulk_modulus_under_hydrostatic_pressure_in_GPa": null}, "structure": {"cell": {"a": 11.179, "b": 3.965, "c": 10.945}, "sites": [["Bi", "4c", 0.0085, 0.25, 0.1754], ["Bi", "4c", 0.3347, 0.25, 0.9695], ["S", "4c", 0.0493, 0.25, 0.6295], ["S", "4c", 0.2174, 0.25, 0.3059], ["S", "4c", 0.377, 0.25, 0.5566]], "relaxed_in": "PBEsol", "starting_structure": "a measured one from the Crystallography Open Database"}, "notes_on_the_results": {"notes": ["Our DFT code calculated the response to pressure, in PBEsol.", "Under pressure: with 2% less and more volume (steps of 0.02 in ln V), and the shape and atoms relaxed, the pressure changes by +0.80 and −0.64 GPa, which is a bulk modulus of 36.2 GPa. Each 1% of volume changes a by 0.56%, b by 0.15% and c by 0.29%. Since layers, chains and molecules are too easily squeezed without dispersion forces, that modulus can't be trusted, and nor can a slope per GPa, so neither counts for a target.", "The PBEsol gap changes by −69 meV when squeezed and by +53 meV when stretched. Those make no single slope, as the bottom of the conduction bands moves to another k-point when stretched. The squeezed side alone gives a dE/d ln V of 3.45 eV and the stretched side 2.64, and neither counts for a target.", "The least direct gap changes by −42 meV when squeezed and by +36 meV when stretched, so its dE/d ln V is 1.94 eV and its dE/dP is −53.6 meV per GPa."]}, "run_times": {"this_calculation": ["Our DFT code, PBEsol relaxation in a fixed cell, 8 runs (20 atoms, 90 k-points): from 18 s (3 steps) to 88 s (6 steps) on 16 vCPUs (Intel Xeon), summing to 7.5 min.", "Our DFT code, PBEsol single point with band energies, 3 runs (20 atoms, 20 k-points, bands at 27 k-points): 24 to 64 s each on 4 vCPUs (Intel Xeon), summing to 2.5 min.", "Together these used 2.2 vCPU-hours."]}}